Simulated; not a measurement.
{"formula": "TmSnGe", "space_group": "Cmcm", "property": "Bader charges", "method": {"name": "r²SCAN, with Bader's analysis of the density", "program": "our DFT code", "known_error": "In our tests on ten compounds of lanthanides with 4f in the core, our DFT code's charge on the lanthanide was 0.03 to 0.08 e higher than VASP's, and no other element's differed by more."}, "notes": ["A Bader charge is not an oxidation state: in a salt it's usually smaller, and in an alloy it also counts how the atoms share the space.", "Our own script averages the atoms' charges, and gives any maximum of the density on a bond between two like atoms of a non-metal or metalloid to those atoms.", "Electrons between the atoms, as in an electride, count as an atom's unless the density has a maximum there.", "The values leave out spin–orbit coupling.", "The remaining notes are on the crystal's structure and ground state.", "Tm is calculated as trivalent, with its 4f electrons held in the core, so their moment and levels are left out. Its PAW file is pslibrary's, regenerated with an added f projector that was set by agreement with VASP.", "r²SCAN puts grey tin, the reference for Sn, about 0.1 eV per atom too far below white tin, the metal (against the real difference in Mehl et al., arXiv:2010.07168). So a metal's formation energy can be about 0.1 eV too high for each Sn atom, as our fit to measured intermetallics also finds, with a wide scatter. That changes its energy above the hull only where elemental Sn is a competing phase.", "The ground state's values with spin–orbit coupling are our DFT code's without it, plus the changes that VASP finds in r²SCAN, since our DFT code can't add it with our PAW files that hold 4f electrons in the core."], "values": {"mean_charges_e": {"Tm": 1.52, "Sn": -0.5, "Ge": -1.03}, "mean_basin_volumes_Å3": {"Tm": 16.5, "Sn": 27.0, "Ge": 25.0}}, "structure": {"cell": {"a": 4.216, "b": 16.208, "c": 4.01}, "sites": [["Tm", "4c", 0, 0.0948, 0.25], ["Sn", "4c", 0, 0.7444, 0.25], ["Ge", "4c", 0, 0.4475, 0.25]], "relaxed_in": "r²SCAN", "starting_structure": "a calculated one from the Open Quantum Materials Database"}, "ground_state": {"method": "r²SCAN", "program": "our DFT code", "energy_above_hull_meV_per_atom": 2, "magnetic_order_without_4f_moments": "none"}, "run_times": {"this_property": ["Our DFT code, r²SCAN single point with Bader charges (6 atoms, 630 k-points): 16 s on 4 vCPUs (AMD EPYC)."]}}